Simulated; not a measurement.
{"material": "amorphous SiO₂/largely crystalline HfO₂ with an oxide layer of Ba", "family": "dipole layers between amorphous silica and largely crystalline hafnia", "design": {"dopant": "Ba", "codopant": null, "share": 50}, "added_cations_1e14_per_cm2": {"Ba": 7.26}, "method": "Learned potentials made this structure. NEP89 quenched the two films, and PET-MAD relaxed them, and then, with every mass set to 25 u, melted the middle of the stack at 5000 K, held it at 3200 K for 4.5 ps, cooled it to 1400 K in 9 ps and then to 100 K, and relaxed it. r²SCAN at 500 eV (PAW, Γ point, dipole correction) then relaxed it for up to 12 steps, towards 0.12 eV/Å. Atoms tagged 0 stayed where the potentials put them, and those tagged 2 moved as one body. The undoped stacks' and crystalline oxides' values were calculated beforehand in the DFT code, with the same PAW files. A threshold shift is the vacuum step of a blank, which is the same stack with a layer of HfO₂, less this stack's.", "check_against_measurements": "This method missed its check: for six elements, differences between mean shifts were 0.32 V off, where 0.25 was allowed and predicting no change gives 0.44. That supports a large change's direction, and not its size. The other quantities are unchecked. No measured shift was compared for Ba.", "limits": "There is no silicon channel, gate metal or fixed charge, and the layer was put at the interface by hand. The potentials have no explicit long-range electrostatics. PET-MAD's energies favour large dipoles more than r²SCAN's do, so it probably exaggerates differences between layers. The slab's free faces can set its gap. The melt's height is fixed by an assumed volume for each oxide, which the added thickness mostly repeats.", "note": "This is one small glass. Its step scatters from glass to glass by 0.6 to 1.2 V, depending on the layer, so only the mean of many is a prediction. A state's shares are as the DFT code divides it among the atoms, and another division would give other shares.", "zero_of_the_shifts": "The blank only adds HfO₂ to HfO₂, which should shift nothing, yet its vacuum step lies 0.26 ± 0.05 V from that of the stack with no layer, for an unknown cause. So the zero of these shifts is unsure by about that much, and those from the blank were mostly more negative than the measured ones.", "threshold_shift_of_all_cells_V": {"mean": -1.329, "standard_error": 0.079, "cells": 126, "mean_from_the_stack_with_no_layer": -1.066}, "r2SCAN": {"vacuum_step_hafnia_less_silica_eV": -0.669, "slab_gap_eV": 4.212, "highest_filled_state_shares": {"O": 0.95, "Si": 0.0, "Hf": 0.04, "Ba": 0.02}, "lowest_empty_state_shares": {"O": 0.58, "Si": 0.07, "Hf": 0.08, "Ba": 0.27}, "threshold_shift_V": -1.33, "largest_force_left_eV_per_angstrom": 1.092, "dopants": {"Ba": {"effective_coordination_number": 5.7, "oxygen_bond_angstrom": 2.729, "share_of_its_oxygens_on_Si": 0.44, "share_of_its_oxygens_on_Hf": 0.62}}, "Si_O_Si_bridges": 44, "oxygens_on_one_Si": 8, "O_O_bonds": 0}, "HSE06_on_that_structure": {"vacuum_step_hafnia_less_silica_eV": -0.782, "slab_gap_eV": 5.208}, "structure_from_the_learned_potentials": {"cell_angstrom": [10.5, 10.5, 30.0], "elements": "O O O O Si O O Si O O O Si O O Si O O Si O O O O O O O O O O Si O Si O Si O O Si O Si O O O O Si O Si O O Si O O Si Si Si O O Si O O O O O Si Si O Si Si O Si Si Si O O O O O O O O O O O Hf Hf O Hf Hf O O O O O O O O O O O O O Hf O Hf O Hf O O O Hf O O O O Hf O O O O O Hf O Hf O Hf Hf Hf Hf Hf Hf Hf Hf O O O Hf Hf O O Hf O O O Hf O Hf Ba Ba O O O Ba O O O Ba Ba Ba Ba O O Ba", "tags": "1011110101001111001100110100100110001000100101010101011100000001010010011121111122212121112221212222221212111222111122121121111121221222222211121111111111111111", "positions_angstrom": [[1.144, 2.084, 9.84], [8.316, 8.392, 5.592], [5.077, 6.757, 11.337], [4.494, 2.059, 12.839], [5.578, 1.382, 13.962], [10.389, 2.158, 12.072], [6.318, 6.711, 5.413], [5.705, 2.356, 11.723], [1.421, 1.264, 5.667], [6.8, 1.671, 12.782], [6.534, 1.057, 6.092], [5.37, 5.598, 6.105], [3.546, 0.447, 10.418], [4.103, 5.03, 9.77], [9.888, 8.931, 13.511], [1.188, 4.314, 11.272], [9.181, 1.003, 5.733], [1.27, 0.757, 8.964], [9.906, 0.062, 13.333], [1.874, 0.215, 12.46], [0.269, 9.429, 5.868], [5.67, 9.144, 5.9], [9.843, 8.181, 12.044], [3.561, 7.52, 9.276], [2.613, 5.385, 7.708], [7.608, 6.918, 12.114], [7.86, 4.992, 8.269], [8.038, 2.604, 7.45], [4.624, 5.145, 11.324], [3.978, 0.631, 5.868], [2.709, 4.539, 6.324], [9.294, 6.274, 10.15], [4.36, 7.997, 10.623], [3.137, 3.019, 6.621], [5.168, 0.045, 8.165], [8.206, 8.943, 8.492], [1.272, 9.951, 9.951], [0.126, 0.5, 6.251], [1.202, 4.577, 5.732], [2.591, 0.856, 8.037], [3.692, 5.046, 12.602], [9.595, 8.329, 7.914], [6.825, 8.054, 6.174], [5.388, 9.22, 10.363], [2.78, 1.459, 6.536], [5.804, 1.484, 10.352], [8.992, 4.563, 5.93], [8.639, 7.475, 11.085], [10.44, 6.802, 5.939], [5.795, 3.949, 11.437], [10.389, 5.257, 6.412], [2.414, 10.037, 11.111], [3.793, 6.082, 8.549], [8.698, 8.712, 14.607], [9.448, 3.617, 10.026], [0.643, 1.099, 13.083], [3.939, 5.173, 5.436], [8.042, 10.459, 7.927], [7.034, 8.044, 7.803], [0.086, 0.824, 7.863], [4.993, 6.322, 7.506], [9.786, 8.22, 6.298], [7.77, 4.099, 6.92], [8.207, 8.718, 10.08], [9.235, 4.966, 9.139], [5.009, 0.194, 9.76], [6.305, 4.276, 6.261], [5.329, 0.082, 6.542], [0.326, 3.115, 10.785], [7.97, 1.132, 6.815], [10.423, 5.112, 8.047], [3.098, 8.604, 11.55], [4.742, 5.215, 18.624], [6.803, 3.425, 20.348], [5.733, 7.06, 24.533], [9.911, 6.885, 20.671], [4.312, 3.673, 20.903], [7.621, 8.611, 19.91], [9.762, 5.191, 18.577], [4.594, 2.278, 18.68], [8.496, 1.809, 22.77], [1.776, 8.806, 24.159], [4.362, 0.057, 23.06], [4.885, 8.661, 18.61], [9.61, 3.559, 23.06], [5.771, 5.165, 20.468], [5.774, 5.304, 22.577], [2.045, 5.646, 19.288], [0.714, 8.424, 14.269], [7.111, 5.987, 19.25], [8.175, 7.055, 24.585], [2.923, 0.056, 24.583], [3.247, 5.307, 22.771], [1.529, 0.861, 19.135], [0.482, 7.059, 24.531], [9.998, 7.129, 16.908], [5.733, 3.556, 24.534], [0.525, 8.805, 22.574], [2.924, 3.556, 24.587], [1.775, 5.306, 24.159], [8.174, 0.056, 24.583], [7.028, 8.806, 24.16], [9.79, 0.102, 20.933], [1.776, 1.804, 24.159], [9.642, 1.679, 18.801], [0.524, 5.307, 22.573], [0.731, 10.306, 16.491], [8.804, 7.08, 18.799], [4.887, 7.103, 20.91], [3.246, 1.808, 22.77], [8.498, 8.806, 22.77], [8.495, 5.308, 22.769], [9.648, 9.066, 16.445], [9.75, 3.527, 20.952], [1.69, 3.35, 20.249], [8.5, 4.981, 15.502], [8.174, 3.558, 24.586], [5.774, 1.798, 22.577], [10.241, 5.16, 16.344], [0.523, 1.798, 22.575], [3.148, 3.858, 18.954], [6.745, 0.565, 19.55], [7.026, 1.805, 24.161], [5.724, 8.916, 20.442], [5.471, 1.906, 20.398], [0.419, 5.124, 20.304], [0.363, 1.844, 20.474], [5.54, 6.99, 17.754], [4.361, 3.558, 23.063], [8.624, 10.356, 19.247], [2.924, 7.056, 24.584], [5.774, 8.804, 22.576], [4.554, 0.026, 20.952], [9.612, 0.058, 23.058], [7.026, 5.306, 24.161], [3.246, 8.807, 22.77], [0.483, 3.558, 24.529], [4.362, 7.058, 23.06], [5.734, 0.058, 24.532], [0.482, 0.057, 24.531], [10.06, 3.064, 16.594], [0.766, 1.635, 17.364], [1.052, 5.233, 14.933], [9.612, 7.057, 23.058], [6.901, 6.794, 14.426], [2.947, 9.005, 15.096], [7.384, 7.558, 17.243], [1.109, 1.84, 14.404], [8.307, 10.413, 17.167], [8.738, 2.732, 14.292], [2.255, 3.034, 17.331], [6.01, 2.281, 15.225], [5.062, 10.451, 14.453], [7.834, 3.454, 18.049], [5.696, 0.326, 17.072], [1.564, 8.8, 20.111], [1.346, 6.3, 12.519], [4.712, 7.15, 16.03], [9.877, 8.894, 18.607], [2.995, 3.621, 14.681]]}, "structure_after_r2SCAN": {"cell_angstrom": [10.5, 10.5, 30.0], "elements": "O O O O Si O O Si O O O Si O O Si O O Si O O O O O O O O O O Si O Si O Si O O Si O Si O O O O Si O Si O O Si O O Si Si Si O O Si O O O O O Si Si O Si Si O Si Si Si O O O O O O O O O O O Hf Hf O Hf Hf O O O O O O O O O O O O O Hf O Hf O Hf O O O Hf O O O O Hf O O O O O Hf O Hf O Hf Hf Hf Hf Hf Hf Hf Hf O O O Hf Hf O O Hf O O O Hf O Hf Ba Ba O O O Ba O O O Ba Ba Ba Ba O O Ba", "tags": "1011110101001111001100110100100110001000100101010101011100000001010010011121111122212121112221212222221212111222111122121121111121221222222211121111111111111111", "positions_angstrom": [[1.114, 2.096, 9.817], [8.316, 8.392, 5.592], [5.117, 6.878, 11.311], [4.33, 2.198, 12.518], [5.292, 1.573, 13.778], [10.826, 2.625, 12.22], [6.318, 6.711, 5.413], [5.654, 2.499, 11.597], [1.421, 1.264, 5.667], [6.66, 1.924, 12.788], [6.534, 1.057, 6.092], [5.37, 5.598, 6.105], [3.578, 0.566, 10.384], [4.158, 5.065, 9.756], [9.821, 9.185, 13.21], [1.333, 4.612, 10.72], [9.181, 1.003, 5.733], [1.27, 0.757, 8.964], [9.969, 0.317, 12.999], [1.964, 0.414, 12.494], [0.269, 9.429, 5.868], [5.67, 9.144, 5.9], [9.756, 8.32, 11.818], [3.552, 7.535, 9.269], [2.613, 5.385, 7.708], [7.787, 6.596, 12.048], [7.86, 4.992, 8.269], [8.038, 2.604, 7.45], [4.656, 5.264, 11.294], [3.978, 0.631, 5.868], [2.709, 4.539, 6.324], [9.341, 6.324, 10.044], [4.351, 8.097, 10.582], [3.137, 3.019, 6.621], [5.168, 0.045, 8.165], [8.206, 8.943, 8.492], [1.304, 10.015, 10.014], [0.126, 0.5, 6.251], [1.202, 4.577, 5.732], [2.591, 0.856, 8.037], [3.667, 5.174, 12.517], [9.595, 8.329, 7.914], [6.825, 8.054, 6.174], [5.393, 9.314, 10.366], [2.78, 1.459, 6.536], [5.856, 1.614, 10.24], [8.992, 4.563, 5.93], [8.62, 7.434, 11.01], [10.44, 6.802, 5.939], [5.869, 4.114, 11.392], [10.389, 5.257, 6.412], [2.467, 10.195, 11.154], [3.793, 6.082, 8.549], [8.479, 9.046, 14.108], [9.456, 3.668, 10.132], [0.716, 1.317, 13.147], [3.939, 5.173, 5.436], [8.042, 10.459, 7.927], [7.034, 8.044, 7.803], [0.086, 0.824, 7.863], [4.993, 6.322, 7.506], [9.786, 8.22, 6.298], [7.77, 4.099, 6.92], [8.059, 8.663, 10.061], [9.235, 4.966, 9.139], [5.038, 0.285, 9.748], [6.305, 4.276, 6.261], [5.329, 0.082, 6.542], [0.506, 3.29, 10.693], [7.97, 1.132, 6.815], [10.423, 5.112, 8.047], [3.128, 8.731, 11.533], [4.122, 5.423, 18.134], [6.194, 3.605, 19.696], [5.129, 7.27, 23.993], [9.256, 7.077, 20.175], [3.739, 3.897, 20.394], [6.989, 8.793, 19.373], [9.176, 5.343, 18.079], [3.908, 2.479, 18.166], [7.892, 2.019, 22.23], [1.172, 9.016, 23.619], [3.758, 0.267, 22.52], [4.255, 8.845, 18.066], [9.005, 3.769, 22.52], [5.227, 5.338, 19.927], [5.17, 5.513, 22.037], [1.431, 5.924, 18.858], [0.574, 8.566, 13.975], [6.51, 6.173, 18.642], [7.571, 7.265, 24.045], [2.319, 0.266, 24.043], [2.642, 5.517, 22.231], [0.986, 1.232, 18.528], [-0.122, 7.268, 23.991], [9.508, 7.314, 16.48], [5.129, 3.766, 23.994], [-0.079, 9.015, 22.034], [2.319, 3.766, 24.047], [1.171, 5.516, 23.619], [7.57, 0.266, 24.043], [6.424, 9.015, 23.62], [9.244, 0.344, 20.399], [1.172, 2.014, 23.619], [9.062, 1.898, 18.218], [-0.08, 5.517, 22.033], [0.151, 10.424, 16.16], [8.23, 7.245, 18.304], [4.306, 7.299, 20.365], [2.642, 2.018, 22.23], [7.894, 9.016, 22.23], [7.891, 5.518, 22.229], [9.089, 9.274, 16.097], [9.129, 3.73, 20.424], [1.109, 3.627, 19.897], [7.998, 5.396, 15.078], [7.57, 3.768, 24.046], [5.17, 2.008, 22.037], [9.766, 5.333, 15.919], [-0.081, 2.008, 22.035], [2.498, 4.14, 18.556], [6.148, 0.741, 19.122], [6.422, 2.015, 23.621], [5.111, 9.124, 19.929], [4.831, 2.115, 19.857], [-0.207, 5.332, 19.831], [-0.23, 2.09, 19.898], [5.002, 7.17, 17.288], [3.756, 3.768, 22.523], [8.032, 10.571, 18.78], [2.319, 7.266, 24.044], [5.17, 9.014, 22.036], [3.911, 0.222, 20.41], [9.008, 0.267, 22.518], [6.422, 5.516, 23.621], [2.642, 9.016, 22.23], [-0.121, 3.768, 23.989], [3.757, 7.268, 22.52], [5.129, 0.268, 23.992], [-0.122, 0.267, 23.991], [9.41, 3.249, 15.886], [0.175, 1.924, 16.703], [0.462, 5.26, 14.356], [9.008, 7.267, 22.518], [6.432, 7.444, 14.047], [2.533, 9.384, 15.061], [6.821, 7.833, 16.716], [1.221, 1.812, 14.568], [7.716, 10.602, 16.748], [8.477, 4.107, 13.006], [1.466, 3.571, 16.926], [5.272, 2.543, 15.061], [4.922, 10.568, 14.14], [7.188, 3.589, 17.257], [5.181, 0.47, 16.724], [0.995, 9.034, 19.599], [1.302, 6.51, 12.271], [4.182, 7.229, 15.552], [9.276, 9.073, 18.203], [2.89, 3.971, 14.689]]}, "run_times": ["melt and quench of 2 cells with the learned potential PET-MAD, 64 runs (160 atoms): 2,282 to 7,462 s each on 4 vCPUs (AMD EPYC, Intel Xeon).", "r²SCAN relaxation, 126 runs (160 atoms): 100 to 864 s each on 16 vCPUs (AMD EPYC, Intel Xeon).", "HSE06 single point, 4 runs (160 atoms): 441 to 710 s each on 16 vCPUs (AMD EPYC, Intel Xeon)."]}